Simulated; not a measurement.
{"formula": "BaSi4O9", "space_group": "P321", "property": "spin–orbit splittings at the band edges", "method": {"name": "r²SCAN with spin–orbit coupling", "program": "dft", "known_error": "In our tests on 11 semiconductors with no atom heavier than tellurium, r²SCAN's split-off energies were typically 5% under the measured ones (in Carrier and Wei, arXiv:cond-mat/0403409), while its gaps are usually too narrow, and its spin splittings have had only one test against measurement (Sakano et al., arXiv:1205.3005)."}, "notes": ["The bands, and so the gap, were made self-consistent with spin–orbit coupling, with no atom moved.", "The remaining notes are on the crystal's structure and ground state.", "The measured crystal that matches it was made under high pressure, and may be only metastable at normal pressure.", "A real form can lie above another if it is made at high pressure or temperature. DFT can also misrank two forms, as r²SCAN puts rutile above anatase, and hcp Co above bcc.", "The gap in r²SCAN is typically 20 to 30% too narrow, by our tests."], "structure": {"cell": {"a": 11.266, "c": 4.487}, "sites": [["Ba", "3e", 0.3343, 0, 0], ["Si", "1a", 0, 0, 0], ["Si", "2d", "1/3", "2/3", 0.9032], ["Si", "3f", 0.8188, 0, 0.5], ["Si", "6g", 0.1477, 0.6649, 0.4125], ["O", "3f", 0.5289, 0, 0.5], ["O", "6g", 0.0713, 0.1491, 0.7657], ["O", "6g", 0.1114, 0.7863, 0.33], ["O", "6g", 0.186, 0.6018, 0.1308], ["O", "6g", 0.2586, 0.7406, 0.6759]], "relaxed_in": "r²SCAN", "starting_structure": "a measured one from the Crystallography Open Database"}, "values": {"r²SCAN_gap_without_the_coupling_eV": 5.32, "r²SCAN_gap_with_the_coupling_eV": 5.32, "valence_top_at": "Γ", "conduction_bottom_at": "Γ", "valence_spin_splitting_meV": 0, "valence_spin_splitting_coefficient_α_eV_Å": "under 0.05", "conduction_spin_splitting_meV": 0, "conduction_spin_splitting_coefficient_α_eV_Å": "under 0.05"}, "ground_state": {"method": "r²SCAN", "program": "dft", "energy_above_hull_meV_per_atom": 30, "magnetic_order": "none"}, "notes_on_the_results": {"notes": ["Without the coupling, neither edge is a threefold level that lies clear of the other bands, so no split-off energy is given.", "Spins at the valence edge: the band's two branches lie within 1 meV of each other. Near Γ they have no splitting that is linear in k, or one with a coefficient under 0.05 eV Å.", "Spins at the conduction edge: the band's two branches lie within 1 meV of each other. Near Γ they have no splitting that is linear in k, or one with a coefficient under 0.05 eV Å.", "The remaining notes are on the crystal's structure and ground state.", "The crystal's relaxation began in space group P3 with 42 atoms in the primitive cell, and ended within 0.03 Å of the higher symmetry of space group P321.", "Another structure of this formula, one from the Materials Project in space group P-6c2, lies 21 meV per atom below the crystal."]}, "run_times": {"this_property": ["r²SCAN+SOC single point with band energies (42 atoms, 20 k-points, with a search for the band edges): 10 min on 16 vCPUs (AMD EPYC)."]}}